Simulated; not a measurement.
{"formula": "InAlSb2", "space_group": "I-42d", "property": "point defect", "of": {"defect": "Al on In's site"}, "method": {"name": "r²SCAN+rVV10 supercell at one k-point, searched from several starting structures in PBEsol, corrected for its size, and set against HSE06's band edges", "program": "VASP 6.6.1, with our DFT code for the band edges and the permittivity, and pydefect 0.10.1 for the correction", "known_error": "This sort of defect wasn't checked systematically, but donors' levels deeper than 0.1 eV were 0.4 eV from measured ones on average, and anion vacancies' 0.6 eV; formation energies were 0.5 eV off for Schottky and Frenkel pairs, nearly all in halides, and a like calculation of neutral oxygen vacancies was 0.8 eV off."}, "notes": ["Charges from +2 to −2 were calculated, in a supercell of 48 atoms whose images lie 11.8 Å apart. There, at one mean-value k-point, away from Γ, VASP relaxed twelve defect structures with PBEsol, and then, with r²SCAN+rVV10, the best at each charge that the defect held. A relaxation stops, often at its first step in the second functional, once it is predicted to gain under 4 meV more in the first or 8 meV in the second, and that gain is counted. One that runs out of steps may have up to 50 meV left. The size correction (after Kumagai and Oba) uses a static permittivity of 13.6 to 13.8 by axis.", "An electron that might trap itself beside it wasn't sought. Only the nearest neighbours are listed, so longer bonds may be left out.", "The remaining notes are on the crystal's structure and ground state.", "Without spin–orbit coupling, a narrow gap in r²SCAN+rVV10 of a compound of Sb, Te, Hg or Tl can be too wide as well as too narrow.", "With spin–orbit coupling a gap in r²SCAN+rVV10 is usually too narrow, so it needn't be nearer the real one than the gap without."], "values": {"host_band_gap_eV": 1.33, "stable_charges": [0], "transition_levels": [], "formation_energy_with_fermi_level_at_valence_band_top_eV": {"0": 0.06}, "formation_energy_with_fermi_level_in_mid_gap_eV": 0.06, "growth_for_these_energies": {"favours_the_defect": "most", "chemical_potentials_from_elements_at_0_K_eV": {"Al": -0.47, "In": -0.41}, "in_equilibrium_with": ["solid AlSb from the Materials Project"]}, "opposite_growth": {"chemical_potentials_from_elements_at_0_K_eV": {"Al": -0.08, "In": 0.0}, "in_equilibrium_with": ["solid InSb from the Materials Project"], "adds_to_formation_energy_eV": 0.01}}, "structure": {"cell": {"a": 6.335, "c": 12.634}, "sites": [["In", "4a", 0, 0, 0], ["Al", "4b", 0, 0, 0.5], ["Sb", "8d", 0.271, 0.25, 0.125]], "relaxed_in": "r²SCAN+rVV10", "starting_structure": "a calculated one from the Alexandria database"}, "ground_state": {"method": "r²SCAN+rVV10", "program": "our DFT code", "energy_above_hull_meV_per_atom": 0, "magnetic_order": "none"}, "notes_on_the_results": {"notes": ["Aligned by the mean electrostatic potential, HSE06's valence-band top lies 0.17 eV below r²SCAN+rVV10's, and its conduction-band bottom 0.07 eV above r²SCAN+rVV10's, whose gap is 1.09 eV with the supercell's settings. These values leave out spin–orbit coupling, which narrows the ground state's gap by 0.20 eV. Unless it is said below, a deep level stays put while those edges move, so its depth changes by that edge's shift.", "The defect is neutral at every Fermi level, with no level in the gap.", "At a charge of 0, it has 4 Sb at 2.69 Å, where In had 4 Sb at 2.82 Å."]}, "run_times": {"this_property": ["Our DFT code, r²SCAN single point, 2 runs (8 atoms): 6 s (36 k-points) and 11 s (147 k-points) on 4 vCPUs (AMD EPYC).", "Our DFT code, r²SCAN single point with band energies, 3 runs (8 atoms): from 6 s (36 k-points, bands at 7 k-points) to 11 s (36 k-points, bands at 39 k-points) on 4 vCPUs (AMD EPYC), summing to 26 s.", "Our DFT code, HSE06 single point with band energies (8 atoms, 75 k-points, bands at 2 k-points): 57 s on 16 vCPUs (AMD EPYC).", "Our DFT code, r²SCAN DFPT Γ-point phonons, permittivity and Born charges with their ground state (8 atoms, 5×5×5 k-mesh, further k-points of its own for the field's response): 41 s on 16 vCPUs (AMD EPYC).", "pydefect, finite-size charge corrections, 11 runs: 2 to 3 s each on 4 vCPUs (AMD EPYC), summing to 25 s.", "Its runs, timed or not, include those on the perfect crystal, and any on an element, but not those behind its hull of competing phases."]}}